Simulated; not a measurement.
{"formula": "Na3AlS3", "space_group": "P2_1/c", "property": "effective masses", "method": {"name": "r²SCAN without spin–orbit coupling or phonons, as the bare bands' conductivity masses, averaged over each edge's carriers at 300 K", "program": "The DFT code and BoltzTraP2 26.3.1", "known_error": "We have no test on bands as narrow as its holes', whose masses depend strongly on the functional, and whose real carriers often hop as small polarons, while in our tests the electrons' masses of 12 semiconductors were 8% off HSE06's."}, "notes": ["A carrier's mass is the harmonic mean over directions.", "The distance to the next band is the least at one k-point, among the states within 0.1 eV of the edge.", "Coordinates of k are in the reciprocal axes of the conventional cell.", "The remaining notes are on the crystal's structure and ground state.", "The gap in r²SCAN is typically 20 to 30% too narrow, by our tests."], "values": {"electron_mass_mₑ": 0.33, "electron_masses_by_direction_mₑ": {"along b": 0.32, "at 23° from [101]": 0.33, "at 18° from [10−1]": 0.34}, "electron_density_of_states_mass_mₑ": 0.32, "effective_density_of_conduction_states_at_300_K_per_cm3": 4.6e+18, "conduction_bottom_at": "Γ", "distance_to_the_next_conduction_band_eV": 1.04, "hole_mass_mₑ": 3.6, "hole_masses_by_direction_mₑ": {"at 17° from [10−1]": 2.3, "at 24° from [101]": 4.0, "along b": 6.0}, "hole_density_of_states_mass_mₑ": 5.6, "effective_density_of_valence_states_at_300_K_per_cm3": 3.3e+20, "valence_top_at": "near k = (0.38, 0, −0.34)", "distance_to_the_next_valence_band_eV": 0.0}, "structure": {"cell": {"a": 7.156, "b": 6.866, "c": 14.49, "beta": 119.14}, "sites": [["Na", "4e", 0.0678, 0.0347, 0.2904], ["Na", "4e", 0.2689, 0.5091, 0.6136], ["Na", "4e", 0.3035, 0.0093, 0.6002], ["Al", "4e", 0.3366, 0.6384, 0.4192], ["S", "4e", 0.0542, 0.7476, 0.9263], ["S", "4e", 0.3438, 0.7362, 0.2752], ["S", "4e", 0.3528, 0.1963, 0.9307]], "relaxed_in": "r²SCAN", "starting_structure": "a calculated one from the Materials Cloud three-dimensional crystals database, as copied in the data set Massive Atomic Diversity"}, "ground_state": {"method": "r²SCAN", "program": "dft", "energy_above_hull_meV_per_atom": 0, "magnetic_order": "none"}, "run_times": {"this_property": ["r²SCAN single point with band energies, 6 runs (28 atoms, 18 k-points): from 13 s (bands at 30 k-points) to 50 s (bands at 320 k-points) on 16 vCPUs (AMD EPYC), summing to 3.8 min.", "r²SCAN single point with band energies (28 atoms, 18 k-points, bands at 1 k-point): 15 s on 4 vCPUs (AMD EPYC).", "BoltzTraP2, band interpolation and Boltzmann transport (28 atoms, 10 bands, 558 irreducible k-points): 16 s on 4 vCPUs (AMD EPYC).", "Together these used 63 vCPU-minutes."]}}